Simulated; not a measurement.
{"formula": "C10H8CuN2O6V2", "space_group": "P-1", "property": "orbital make-up of the electronic states", "method": {"name": "r²SCAN+rVV10, with Löwdin's projections of the states", "program": "our DFT code", "known_error": "In our tests on 61 crystals, our DFT code and VASP agreed within 0.05 eV on a centre and 1 point on a share nine times in ten, but another choice of orbitals often changes a share by 10 to 60% of itself, and typically moves a centre by 0.1 eV, or by 0.3 for an early metal's d and 0.7 for a metal's p."}, "notes": ["Our DFT code projects the states on free atoms' orbitals, made orthogonal by Löwdin's method, and our own script averages over energy, so counts and shares are approximate.", "A shell's centre is the mean energy of the middle 80% of its filled states, over all its element's atoms, and its marks are the means around their 10% and 90% points. Its count includes its share of the bonds, so a formally empty shell has one too.", "Energies are from the valence-band top, and states are counted down to −12 eV. A shell may have gaps between its marks, so its centre is a mean and needn't be a level. Weight in a distant band can pull a mark far out, and the centre too.", "The shares of the highest filled and the lowest empty state are means over any states that are degenerate with them. Those within 0.3 eV can differ, since a flatter band nearby can outweigh that state.", "The rest of the states lies in shells that aren't named, such as most elements' outer s, or in no orbital, as between the atoms. Most metals' empty p shells aren't projected on, so their neighbours' counts and shares take in part of that weight.", "The remaining notes are on the crystal's structure and ground state.", "r²SCAN binds monovalent Cu in oxides too weakly against divalent Cu and the metal, by about 0.1 eV for each Cu atom in our test against measurement. So it makes Cu₂O unstable against CuO and Cu, though the real one is stable.", "Without a U, the gap in r²SCAN+rVV10 of a compound with moments on an open d shell can be several times too narrow.", "r²SCAN+rVV10 can choose the wrong magnetic order, or give one to a crystal that really has none."], "caution": "Some of these results are doubtful; see the notes after them.", "values": {"filled_shells": {"N 2p": {"electrons_per_atom": 3.6, "centre_eV": -5.16, "lower_mark_eV": -10.2, "upper_mark_eV": -1.6}, "H 1s": {"electrons_per_atom": 0.7, "centre_eV": -6.19, "lower_mark_eV": -10.5, "upper_mark_eV": -3.4}, "Cu 3d": {"electrons_per_atom": 9.2, "centre_eV": -2.13, "lower_mark_eV": -4.6, "upper_mark_eV": -0.5}, "V 3d": {"electrons_per_atom": 3.0, "centre_eV": -3.91, "lower_mark_eV": -5.1, "upper_mark_eV": -2.1}, "C 2p": {"electrons_per_atom": 2.8, "centre_eV": -5.3, "lower_mark_eV": -10.3, "upper_mark_eV": -1.7}, "O 2p": {"electrons_per_atom": 4.8, "centre_eV": -3.0, "lower_mark_eV": -4.9, "upper_mark_eV": -1.2}}, "shares_within_0.3_eV_of_the_valence_band_top_percent": {"Cu 3d": 39, "O 2p": 28, "N 2p": 17, "C 2p": 5, "V 3d": 3, "H 1s": 1, "the rest": 8}, "shares_within_0.3_eV_of_the_conduction_band_bottom_percent": {"Cu 3d": 54, "N 2p": 13, "V 3d": 11, "O 2p": 9, "C 2p": 3, "H 1s": 1, "the rest": 9}, "shares_of_the_highest_filled_state_percent": {"Cu 3d": 55, "O 2p": 32, "N 2p": 5, "C 2p": 2, "V 3d": 1, "the rest": 4}, "shares_of_the_lowest_empty_state_percent": {"Cu 3d": 52, "V 3d": 14, "N 2p": 13, "O 2p": 7, "C 2p": 3, "H 1s": 1, "the rest": 9}, "other_spins_edge_below_the_valence_band_top_eV": 0.16, "other_spins_edge_above_the_conduction_band_bottom_eV": 0.85, "top_and_bottom_have_opposite_spins": false}, "structure": {"cell": {"a": 7.877, "b": 8.06, "c": 10.194, "alpha": 72.03, "beta": 85.17, "gamma": 76.37}, "sites": [["N", "2i", 0.0969, 0.2638, 0.0739], ["N", "2i", 0.12, 0.9119, 0.77], ["H", "2i", 0.0917, 0.4168, 0.6765], ["H", "2i", 0.1279, 0.7468, 0.1887], ["H", "2i", 0.1834, 0.0488, 0.5723], ["H", "2i", 0.317, 0.4794, 0.8059], ["H", "2i", 0.3109, 0.3746, 0.0616], ["H", "2i", 0.3398, 0.8202, 0.061], ["H", "2i", 0.4596, 0.0976, 0.6426], ["H", "2i", 0.459, 0.0218, 0.1111], ["Cu", "2i", 0.0795, 0.1624, 0.2794], ["V", "2i", 0.2344, 0.7316, 0.4709], ["V", "2i", 0.372, 0.3861, 0.3484], ["C", "2i", 0.0276, 0.766, 0.994], ["C", "2i", 0.0307, 0.7153, 0.137], ["C", "2i", 0.0931, 0.3746, 0.7883], ["C", "2i", 0.1566, 0.8542, 0.9054], ["C", "2i", 0.2173, 0.4099, 0.8588], ["C", "2i", 0.2163, 0.3505, 0.0021], ["C", "2i", 0.2237, 0.0006, 0.6789], ["C", "2i", 0.3082, 0.8762, 0.9526], ["C", "2i", 0.3753, 0.0294, 0.7189], ["C", "2i", 0.4192, 0.963, 0.8572], ["O", "2i", 0.0573, 0.7854, 0.5622], ["O", "2i", 0.2295, 0.89, 0.3227], ["O", "2i", 0.2358, 0.5239, 0.4421], ["O", "2i", 0.2701, 0.2328, 0.3334], ["O", "2i", 0.4117, 0.51, 0.1965], ["O", "2i", 0.4269, 0.7117, 0.5595]], "relaxed_in": "r²SCAN+rVV10", "starting_structure": "a measured one from the Crystallography Open Database"}, "ground_state": {"method": "r²SCAN+rVV10", "program": "our DFT code", "energy_above_hull_meV_per_atom": 198, "magnetic_order": "ferromagnetic", "kind_of_order_is_decided_in_this_method": false}, "notes_on_the_results": {"notes": ["What a shell has below the lowest energy that is counted, as in the 2s bands of N, O and F, is left out, so its count can be short. That limit may run through a band here, so the marks and centres of N 2p, H 1s and C 2p may depend on it.", "The remaining notes are on the crystal's structure and ground state.", "Its volume ends 8% smaller than in the measured structure from which it began. The calculation leaves out thermal and zero-point expansion.", "The magnetic order is undecided, since the lowest states are too close to rank with confidence.", "The gap depends on the order: in r²SCAN+rVV10 and on the same k-points, another state, with opposed spins and no net moment, has a gap that is 0.16 eV wider."]}, "run_times": {"this_property": ["Our DFT code, r²SCAN+rVV10 single point with density of states (58 atoms, 48 k-points, 384-point k-mesh for the density of states, spin-polarised): 8.0 min on 16 vCPUs (AMD EPYC)."]}}